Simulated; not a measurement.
{"material": "amorphous SiO₂/largely crystalline HfO₂ with an oxide layer of 75% Ba and 25% Ti", "family": "dipole layers between amorphous silica and largely crystalline hafnia", "design": {"dopant": "Ba", "codopant": "Ti", "share": 25}, "added_cations_1e14_per_cm2": {"Ba": 5.44, "Ti": 1.81}, "method": "Learned potentials made this structure. NEP89 quenched the two films, and PET-MAD relaxed them, and then, with every mass set to 25 u, melted the middle of the stack at 5000 K, held it at 3200 K for 4.5 ps, cooled it to 1400 K in 9 ps and then to 100 K, and relaxed it. r²SCAN at 500 eV (PAW, Γ point, dipole correction) then relaxed it for up to 12 steps, towards 0.12 eV/Å. Atoms tagged 0 stayed where the potentials put them, and those tagged 2 moved as one body. The undoped stacks' and crystalline oxides' values were calculated beforehand in the DFT code, with the same PAW files. A threshold shift is the vacuum step of a blank, which is the same stack with a layer of HfO₂, less this stack's.", "check_against_measurements": "This method missed its check: for six elements, differences between mean shifts were 0.32 V off, where 0.25 was allowed and predicting no change gives 0.44. That supports a large change's direction, and not its size. The other quantities are unchecked. No measured shift was compared for Ba. Measured with Ti alone, in other stacks: about +0.25 V for 1 nm of its oxide (Maeng et al., Applied Physics Letters 96, 082905, 2010).", "limits": "There is no silicon channel, gate metal or fixed charge, and the layer was put at the interface by hand. The potentials have no explicit long-range electrostatics. PET-MAD's energies favour large dipoles more than r²SCAN's do, so it probably exaggerates differences between layers. The slab's free faces can set its gap. The melt's height is fixed by an assumed volume for each oxide, which the added thickness mostly repeats.", "note": "This is one small glass. Its step scatters from glass to glass by 0.6 to 1.2 V, depending on the layer, so only the mean of many is a prediction. A state's shares are as the DFT code divides it among the atoms, and another division would give other shares.", "zero_of_the_shifts": "The blank only adds HfO₂ to HfO₂, which should shift nothing, yet its vacuum step lies 0.26 ± 0.05 V from that of the stack with no layer, for an unknown cause. So the zero of these shifts is unsure by about that much, and those from the blank were mostly more negative than the measured ones.", "threshold_shift_of_all_cells_V": {"mean": -1.033, "standard_error": 0.081, "cells": 127, "mean_from_the_stack_with_no_layer": -0.768}, "r2SCAN": {"vacuum_step_hafnia_less_silica_eV": -0.938, "slab_gap_eV": 3.428, "highest_filled_state_shares": {"Si": 0.02, "O": 0.95, "Hf": 0.01, "Ba": 0.02, "Ti": 0.0}, "lowest_empty_state_shares": {"Si": 0.01, "O": 0.23, "Hf": 0.03, "Ba": 0.01, "Ti": 0.72}, "threshold_shift_V": -0.542, "largest_force_left_eV_per_angstrom": 0.092, "dopants": {"Ba": {"effective_coordination_number": 5.65, "oxygen_bond_angstrom": 2.7, "share_of_its_oxygens_on_Si": 0.63, "share_of_its_oxygens_on_Hf": 0.43}, "Ti": {"effective_coordination_number": 4.01, "oxygen_bond_angstrom": 1.862, "share_of_its_oxygens_on_Si": 0.25, "share_of_its_oxygens_on_Hf": 0.5}}, "Si_O_Si_bridges": 41, "oxygens_on_one_Si": 14, "O_O_bonds": 0}, "structure_from_the_learned_potentials": {"cell_angstrom": [10.5, 10.5, 30.0], "elements": "Si O Si O O O O O O Si O O Si O O O Si O O O Si O O O Si O O O O O Si O Si Si Si Si Si Si O O O O O Si Si O O O Si O O Si O Si Si O O Si O Si O O O O Si O O O O O Si O O Hf O O O O O O O O Hf Hf O Hf O O Hf O O O O O O O O O Hf Hf Hf Hf Hf Hf Hf O Hf O O O O O Hf Hf Hf Hf O O O Hf O O O Hf O O O Hf O O O O O Hf Hf O O O O Hf O Hf O O Ba O O Ba Ba O O O O O O O Ti Ba Ba Ba Ti O", "tags": "001010011000010001111111000001010000111000110110110101100110010001101110211221221112112121212112221212111221111211212211222211222212122112121221111111111111111111", "positions_angstrom": [[4.132, 8.754, 6.189], [2.688, 8.373, 5.487], [6.177, 8.785, 18.257], [7.721, 10.191, 6.55], [8.144, 7.518, 10.305], [3.812, 10.216, 6.796], [1.936, 1.716, 6.307], [4.116, 2.62, 10.543], [4.777, 9.269, 12.99], [5.612, 3.394, 6.9], [0.353, 2.418, 8.397], [10.269, 0.332, 6.903], [8.254, 7.881, 8.724], [9.305, 2.926, 10.565], [8.756, 3.938, 8.159], [3.432, 5.638, 8.607], [9.342, 2.672, 8.99], [3.777, 7.595, 10.089], [2.249, 9.227, 12.984], [6.692, 3.383, 10.847], [3.534, 8.317, 13.426], [4.702, 5.053, 10.814], [8.476, 4.733, 12.312], [1.455, 6.361, 10.237], [0.407, 1.832, 6.858], [3.043, 1.366, 8.576], [9.001, 9.326, 8.707], [4.945, 4.82, 6.477], [0.233, 7.231, 5.808], [1.376, 6.278, 14.61], [9.237, 6.753, 6.247], [3.516, 8.043, 15.022], [8.638, 3.799, 6.532], [2.546, 6.866, 9.232], [3.883, 5.871, 7.052], [1.753, 7.31, 6.334], [1.375, 10.378, 12.124], [6.747, 2.085, 13.764], [4.791, 0.136, 10.589], [9.83, 2.774, 6.031], [2.514, 5.866, 6.157], [5.71, 3.415, 8.505], [0.058, 9.566, 11.765], [1.054, 1.615, 14.647], [7.04, 8.724, 6.331], [7.126, 1.297, 15.081], [0.557, 0.256, 15.378], [8.46, 1.379, 8.512], [5.283, 3.67, 10.092], [8.059, 2.156, 12.728], [4.424, 7.41, 7.077], [7.341, 7.903, 11.688], [5.634, 8.903, 5.526], [4.489, 6.639, 11.186], [8.129, 3.339, 11.59], [9.16, 6.843, 7.87], [8.917, 5.226, 5.819], [3.546, 1.14, 10.124], [5.962, 7.12, 11.545], [3.354, 1.25, 7.008], [6.888, 8.104, 7.852], [3.607, 6.867, 12.586], [7.098, 3.296, 6.235], [4.581, 2.198, 6.496], [8.854, 0.055, 7.662], [2.285, 0.559, 10.946], [5.691, 1.201, 12.842], [1.863, 7.658, 7.954], [6.991, 9.536, 11.761], [6.333, 3.653, 13.98], [5.536, 10.308, 12.005], [8.114, 7.74, 5.584], [9.193, 1.548, 24.459], [9.183, 3.126, 20.203], [2.686, 8.529, 20.828], [6.384, 1.546, 24.509], [9.194, 5.051, 24.456], [8.082, 8.451, 20.945], [1.454, 3.297, 22.697], [3.949, 8.547, 24.46], [5.886, 7.276, 18.9], [2.603, 2.017, 14.881], [1.599, 8.367, 19.115], [10.488, 10.295, 24.086], [8.916, 5.228, 15.445], [4.531, 3.356, 20.363], [3.944, 1.553, 24.455], [0.919, 1.184, 13.024], [7.821, 1.548, 22.986], [5.189, 1.457, 20.21], [3.985, 6.796, 22.5], [2.307, 10.371, 18.879], [9.2, 8.549, 24.46], [7.53, 9.69, 18.66], [8.525, 6.546, 18.621], [3.941, 5.051, 24.46], [6.383, 5.046, 24.51], [3.979, 3.304, 22.5], [7.602, 5.349, 14.025], [5.238, 6.798, 24.086], [8.787, 10.226, 20.277], [2.572, 5.049, 22.984], [9.326, 6.946, 20.368], [4.367, 7.037, 20.452], [6.851, 5.352, 18.954], [6.704, 3.298, 22.696], [10.491, 6.798, 24.081], [8.291, 5.016, 20.681], [0.69, 6.55, 19.825], [7.958, 1.561, 20.796], [0.595, 3.669, 19.942], [9.23, 3.296, 22.502], [1.526, 1.811, 19.234], [10.23, 3.826, 16.672], [7.821, 5.048, 22.986], [4.077, 10.35, 20.321], [9.233, 10.296, 22.502], [1.134, 5.048, 24.507], [6.073, 3.528, 18.989], [1.943, 5.043, 19.165], [1.134, 1.547, 24.513], [6.39, 8.549, 24.511], [6.707, 10.297, 22.694], [5.233, 3.298, 24.084], [6.434, 5.461, 16.95], [10.185, 8.858, 19.554], [6.709, 6.799, 22.699], [5.241, 10.296, 24.084], [1.457, 10.298, 22.698], [3.984, 10.294, 22.503], [10.182, 1.195, 19.763], [9.234, 6.799, 22.5], [3.11, 3.325, 18.91], [2.576, 8.549, 22.986], [2.57, 1.548, 22.986], [2.699, 1.533, 20.903], [2.953, 5.086, 20.887], [1.46, 6.8, 22.692], [1.405, 8.124, 17.066], [10.484, 3.296, 24.086], [1.046, 5.302, 17.184], [7.825, 8.548, 22.987], [1.14, 8.546, 24.509], [5.227, 8.789, 20.761], [6.654, 1.588, 17.683], [0.034, 2.878, 14.921], [8.144, 7.4, 13.012], [2.983, 10.303, 16.274], [0.268, 6.91, 12.168], [4.913, 9.82, 18.318], [3.77, 5.722, 16.18], [8.821, 3.489, 18.209], [3.07, 6.823, 18.817], [6.342, 8.316, 16.667], [5.473, 5.324, 20.503], [5.955, 6.38, 14.466], [5.421, 6.659, 16.141], [9.042, 10.374, 13.676], [3.589, 4.172, 14.004], [9.233, 7.682, 16.63], [2.156, 6.659, 16.08], [0.922, 2.458, 17.445]]}, "structure_after_r2SCAN": {"cell_angstrom": [10.5, 10.5, 30.0], "elements": "Si O Si O O O O O O Si O O Si O O O Si O O O Si O O O Si O O O O O Si O Si Si Si Si Si Si O O O O O Si Si O O O Si O O Si O Si Si O O Si O Si O O O O Si O O O O O Si O O Hf O O O O O O O O Hf Hf O Hf O O Hf O O O O O O O O O Hf Hf Hf Hf Hf Hf Hf O Hf O O O O O Hf Hf Hf Hf O O O Hf O O O Hf O O O Hf O O O O O Hf Hf O O O O Hf O Hf O O Ba O O Ba Ba O O O O O O O Ti Ba Ba Ba Ti O", "tags": "001010011000010001111111000001010000111000110110110101100110010001101110211221221112112121212112221212111221111211212211222211222212122112121221111111111111111111", "positions_angstrom": [[4.132, 8.754, 6.189], [2.688, 8.373, 5.487], [6.168, 8.825, 17.742], [7.721, 10.191, 6.55], [8.203, 7.492, 10.29], [3.812, 10.216, 6.796], [1.936, 1.716, 6.307], [4.098, 2.648, 10.541], [4.81, 9.274, 12.784], [5.612, 3.394, 6.9], [0.353, 2.418, 8.397], [10.269, 0.332, 6.903], [8.254, 7.881, 8.724], [9.301, 3.011, 10.55], [8.756, 3.938, 8.159], [3.432, 5.638, 8.607], [9.342, 2.672, 8.99], [3.795, 7.645, 9.986], [2.308, 9.334, 13.072], [6.673, 3.409, 10.824], [3.585, 8.341, 13.285], [4.702, 5.082, 10.774], [8.359, 4.764, 12.358], [1.512, 6.323, 10.268], [0.407, 1.832, 6.858], [3.043, 1.366, 8.576], [9.001, 9.326, 8.707], [4.945, 4.82, 6.477], [0.233, 7.231, 5.808], [1.603, 6.218, 14.285], [9.237, 6.753, 6.247], [3.694, 8.031, 14.874], [8.638, 3.799, 6.532], [2.546, 6.866, 9.232], [3.883, 5.871, 7.052], [1.753, 7.31, 6.334], [1.404, 10.313, 12.046], [6.741, 2.019, 13.646], [4.87, 0.177, 10.409], [9.83, 2.774, 6.031], [2.514, 5.866, 6.157], [5.71, 3.415, 8.505], [0.193, 9.376, 11.64], [0.909, 1.685, 14.402], [7.04, 8.724, 6.331], [7.145, 1.11, 14.871], [0.424, 0.344, 15.184], [8.46, 1.379, 8.512], [5.271, 3.687, 10.075], [8.04, 2.139, 12.622], [4.424, 7.41, 7.077], [7.347, 7.944, 11.623], [5.634, 8.903, 5.526], [4.509, 6.685, 11.078], [8.103, 3.39, 11.574], [9.16, 6.843, 7.87], [8.917, 5.226, 5.819], [3.579, 1.154, 10.094], [5.984, 7.179, 11.365], [3.354, 1.25, 7.008], [6.888, 8.104, 7.852], [3.603, 6.928, 12.439], [7.098, 3.296, 6.235], [4.581, 2.198, 6.496], [8.854, 0.055, 7.662], [2.382, 0.501, 10.938], [5.649, 1.222, 12.696], [1.863, 7.658, 7.954], [7.021, 9.587, 11.578], [6.329, 3.557, 14.005], [5.57, 10.336, 11.837], [8.114, 7.74, 5.584], [9.248, 1.594, 23.948], [9.21, 3.18, 19.777], [2.755, 8.592, 20.331], [6.439, 1.591, 23.998], [9.249, 5.096, 23.946], [8.116, 8.498, 20.45], [1.509, 3.343, 22.187], [4.004, 8.592, 23.949], [5.82, 7.244, 18.214], [2.464, 2.101, 14.568], [1.609, 8.416, 18.659], [10.543, 10.341, 23.575], [9.115, 5.44, 15.19], [4.525, 3.431, 19.804], [3.999, 1.599, 23.944], [0.784, 1.138, 12.808], [7.877, 1.593, 22.476], [5.213, 1.535, 19.669], [4.04, 6.842, 21.99], [2.317, 10.424, 18.414], [9.255, 8.594, 23.949], [7.54, 9.675, 18.183], [8.526, 6.623, 18.107], [3.996, 5.096, 23.95], [6.438, 5.092, 24.0], [4.034, 3.35, 21.99], [7.472, 5.321, 14.125], [5.293, 6.843, 23.575], [8.807, 10.266, 19.789], [2.628, 5.094, 22.474], [9.316, 6.979, 19.858], [4.417, 7.041, 19.921], [6.904, 5.337, 18.339], [6.759, 3.343, 22.186], [10.546, 6.843, 23.571], [8.295, 5.066, 20.183], [0.707, 6.62, 19.414], [7.954, 1.607, 20.285], [0.596, 3.732, 19.524], [9.285, 3.342, 21.992], [1.525, 1.848, 18.76], [10.173, 3.969, 16.295], [7.876, 5.093, 22.475], [4.113, 10.397, 19.806], [9.288, 10.341, 21.991], [1.19, 5.094, 23.997], [5.836, 3.668, 18.228], [1.92, 5.084, 18.732], [1.189, 1.592, 24.002], [6.446, 8.594, 24.001], [6.763, 10.342, 22.183], [5.289, 3.343, 23.573], [6.651, 5.555, 16.216], [10.175, 8.91, 19.006], [6.764, 6.844, 22.189], [5.296, 10.341, 23.574], [1.512, 10.343, 22.187], [4.039, 10.34, 21.992], [10.191, 1.257, 19.324], [9.289, 6.844, 21.989], [3.051, 3.371, 18.419], [2.632, 8.594, 22.475], [2.625, 1.594, 22.476], [2.75, 1.587, 20.4], [3.051, 5.133, 20.377], [1.515, 6.845, 22.181], [1.418, 8.182, 16.633], [10.539, 3.342, 23.575], [1.092, 5.346, 16.811], [7.881, 8.593, 22.476], [1.196, 8.592, 23.998], [5.295, 8.802, 20.141], [6.695, 1.601, 17.34], [-0.117, 2.956, 14.576], [8.127, 7.556, 12.977], [2.98, 10.389, 15.846], [0.089, 6.679, 12.114], [4.922, 9.882, 17.811], [3.861, 5.706, 15.928], [8.689, 3.672, 17.818], [3.049, 6.869, 18.332], [6.385, 8.434, 16.143], [5.578, 5.36, 19.963], [5.811, 6.43, 14.016], [5.379, 6.799, 15.699], [9.03, 10.304, 13.407], [3.582, 4.211, 13.69], [9.246, 8.033, 16.263], [2.244, 6.647, 15.815], [0.836, 2.548, 17.047]]}, "run_times": ["melt and quench of 2 cells with the learned potential PET-MAD, 64 runs (162 atoms): 2,388 to 5,431 s each on 4 vCPUs (AMD EPYC, Intel Xeon).", "r²SCAN relaxation, 127 runs (162 atoms): 102 to 823 s each on 16 vCPUs (AMD EPYC, Intel Xeon).", "HSE06 single point, 4 runs (162 atoms): 502 to 1,070 s each on 16 vCPUs (AMD EPYC, Intel Xeon)."]}